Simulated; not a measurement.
{"formula": "CuCrP2Se6", "space_group": "C2", "property": "infrared spectrum", "method": {"name": "r²SCAN+rVV10, from the harmonic vibrations at Γ and the Born charges, with those charges from Berry phases, and with the electronic permittivity in PBEsol+U (U = 2.8 eV on Cr)", "program": "dft", "known_error": "In our tests of r²SCAN on 200 measured infrared and Raman lines of 41 crystals, half of the frequencies were within 1.6% and nine in ten within 7%, soft ones worst, but no intensity was compared with a measurement; none of those tests was on a magnet."}, "notes": ["By symmetry, the optical modes are 13A + 14B, seen in both Raman and infrared spectra.", "Only a few kinds of bond are examined in naming a mode's motion, so it may also stretch others.", "The lines are at their harmonic, transverse frequencies. Stability away from Γ wasn't calculated. Intensities are areas, averaged over directions and for a mole of the formula as it's written. A relative one has the largest as 100. Brackets give the direction of the field that is absorbed. Only the main shares of the kinetic energy are given.", "The remaining notes are on the crystal's structure and ground state.", "Without a U, the gap in r²SCAN+rVV10 of a compound with moments on an open d shell can be several times too narrow.", "r²SCAN+rVV10 can choose the wrong magnetic order, or give one to a crystal that really has none."], "caution": "Some of these results are doubtful; see the notes after them.", "structure": {"cell": {"a": 6.205, "b": 10.751, "c": 6.946, "beta": 106.89}, "sites": [["Cu", "2a", 0, 0, 0], ["Cr", "2a", 0, 0.6597, 0], ["P", "4c", 0.0536, 0.3269, 0.1654], ["Se", "4c", 0.2347, 0.8205, 0.2441], ["Se", "4c", 0.2422, 0.502, 0.246], ["Se", "4c", 0.2383, 0.658, 0.7549]], "relaxed_in": "r²SCAN+rVV10", "starting_structure": "a calculated one from the Materials Project"}, "values": {"infrared_active_lines": 27, "strongest_line_cm-1": 433, "its_intensity_km_per_mol": 375, "total_intensity_km_per_mol": 1232, "highest_polar_longitudinal_frequency_cm-1": 490, "lines": [{"frequency_cm-1": 21, "symmetry": "B (⊥ b)", "relative_intensity": 13, "raman_active": true, "kinetic_energy": "Cu 81%, Se 16%", "motion": "stretches Cu–Se"}, {"frequency_cm-1": 30, "symmetry": "A (∥ b)", "relative_intensity": 16, "raman_active": true, "kinetic_energy": "Cu 88%", "motion": "stretches Cu–Se"}, {"frequency_cm-1": 32, "symmetry": "B (⊥ b)", "relative_intensity": 2, "raman_active": true, "kinetic_energy": "Cu 80%, Se 15%", "motion": "stretches Cu–Se"}, {"frequency_cm-1": 72, "symmetry": "A (∥ b)", "relative_intensity": 0, "raman_active": true, "kinetic_energy": "Se 97%", "motion": "turns P₂Se₆ groups"}, {"frequency_cm-1": 76, "symmetry": "B (⊥ b)", "relative_intensity": 0, "raman_active": true, "kinetic_energy": "Se 89%"}, {"frequency_cm-1": 95, "symmetry": "B (⊥ b)", "relative_intensity": 0, "raman_active": true, "kinetic_energy": "Se 87%", "motion": "turns P₂Se₆ groups"}, {"frequency_cm-1": 116, "symmetry": "A (∥ b)", "relative_intensity": 2, "raman_active": true, "kinetic_energy": "Se 97%", "motion": "bends P₂Se₆ groups"}, {"frequency_cm-1": 116, "symmetry": "B (⊥ b)", "relative_intensity": 2, "raman_active": true, "kinetic_energy": "Se 95%", "motion": "bends P₂Se₆ groups"}, {"frequency_cm-1": 126, "symmetry": "A (∥ b)", "relative_intensity": 2, "raman_active": true, "kinetic_energy": "Se 98%", "motion": "bends P₂Se₆ groups"}, {"frequency_cm-1": 132, "symmetry": "B (⊥ b)", "relative_intensity": 0, "raman_active": true, "kinetic_energy": "Se 64%, P 29%", "motion": "bends P₂Se₆ groups"}, {"frequency_cm-1": 134, "symmetry": "A (∥ b)", "relative_intensity": 2, "raman_active": true, "kinetic_energy": "Se 92%", "motion": "bends P₂Se₆ groups"}, {"frequency_cm-1": 134, "symmetry": "B (⊥ b)", "relative_intensity": 2, "raman_active": true, "kinetic_energy": "Se 84%", "motion": "bends P₂Se₆ groups"}, {"frequency_cm-1": 144, "symmetry": "B (⊥ b)", "relative_intensity": 7, "raman_active": true, "kinetic_energy": "Se 85%", "motion": "bends P₂Se₆ groups"}, {"frequency_cm-1": 145, "symmetry": "A (∥ b)", "relative_intensity": 7, "raman_active": true, "kinetic_energy": "Se 85%", "motion": "bends P₂Se₆ groups"}, {"frequency_cm-1": 158, "symmetry": "A (∥ b)", "relative_intensity": 0, "raman_active": true, "kinetic_energy": "Se 100%", "motion": "bends P₂Se₆ groups"}, {"frequency_cm-1": 168, "symmetry": "B (⊥ b)", "relative_intensity": 0, "raman_active": true, "kinetic_energy": "Se 94%", "motion": "bends P₂Se₆ groups"}, {"frequency_cm-1": 169, "symmetry": "A (∥ b)", "relative_intensity": 0, "raman_active": true, "kinetic_energy": "Se 94%", "motion": "bends P₂Se₆ groups"}, {"frequency_cm-1": 212, "symmetry": "A (∥ b)", "relative_intensity": 0, "raman_active": true, "kinetic_energy": "Se 98%", "motion": "stretches P–Se symmetrically"}, {"frequency_cm-1": 242, "symmetry": "B (⊥ b)", "relative_intensity": 34, "raman_active": true, "kinetic_energy": "Cr 80%, Se 20%", "motion": "stretches Cr–Se"}, {"frequency_cm-1": 243, "symmetry": "A (∥ b)", "relative_intensity": 32, "raman_active": true, "kinetic_energy": "Cr 80%, Se 20%", "motion": "stretches Cr–Se"}, {"frequency_cm-1": 251, "symmetry": "B (⊥ b)", "relative_intensity": 2, "raman_active": true, "kinetic_energy": "Cr 54%, Se 35%", "motion": "stretches Cr–Se"}, {"frequency_cm-1": 304, "symmetry": "B (⊥ b)", "relative_intensity": 6, "raman_active": true, "kinetic_energy": "P 41%, Se 36%, Cr 22%", "motion": "stretches P–Se symmetrically"}, {"frequency_cm-1": 432, "symmetry": "B (⊥ b)", "relative_intensity": 95, "raman_active": true, "kinetic_energy": "P 81%, Se 19%", "motion": "stretches P–Se antisymmetrically"}, {"frequency_cm-1": 433, "symmetry": "A (∥ b)", "relative_intensity": 100, "raman_active": true, "kinetic_energy": "P 80%, Se 20%", "motion": "stretches P–Se antisymmetrically"}, {"frequency_cm-1": 434, "symmetry": "B (⊥ b)", "relative_intensity": 5, "raman_active": true, "kinetic_energy": "P 84%, Se 16%", "motion": "stretches P–Se antisymmetrically"}, {"frequency_cm-1": 435, "symmetry": "A (∥ b)", "relative_intensity": 0, "raman_active": true, "kinetic_energy": "P 84%, Se 15%", "motion": "stretches P–Se antisymmetrically"}, {"frequency_cm-1": 490, "symmetry": "A (∥ b)", "relative_intensity": 0, "raman_active": true, "kinetic_energy": "P 97%", "motion": "stretches P–P"}]}, "ground_state": {"method": "r²SCAN+rVV10", "program": "dft", "energy_above_hull_meV_per_atom": 0, "magnetic_order": "ferromagnetic", "kind_of_order_is_decided_in_this_method": false}, "notes_on_the_results": {"notes": ["HSE06 gave no electronic permittivity. The response to a field didn't converge with the k-points of our usual mesh, and no finer one was run. So PBEsol stood in for HSE06, with a U of 2.8 eV on Cr. In our tests PBEsol+U's value was 8 to 34% above HSE06's in seven magnets, and 81% in one with a narrow gap, so it doesn't compare well with another crystal's in HSE06.", "The second strongest line, at 432 cm⁻¹, is 95% as strong as the strongest, so a small error could make them change places.", "The Born charges, as means over directions and each element's atoms, are 1.45 for Cu, 1.30 for Cr, 1.64 for P and −1.00 for Se. A line's dipole needn't follow from the mean Born charges, since their principal values run from 0.71 to 1.86 for Cu, from 0.79 to 1.59 for Cr, from 0.30 to 2.33 for P and from −1.79 to −0.16 for Se.", "The polar mode at 21 cm⁻¹ is so soft that a small error in the forces would move it far.", "The remaining notes are on the crystal's structure and ground state.", "The magnetic order is undecided, since the lowest states are too close to rank with confidence.", "The gap depends on the order: in r²SCAN+rVV10 and on the same k-points, another state, with opposed spins and no net moment, has a gap that is 0.18 eV wider."]}, "run_times": {"this_property": ["r²SCAN+rVV10 finite-difference Γ-point phonons with their ground state, 2 runs (10 atoms, spin-polarised): 6.1 min (100 k-points) and 20 min (448 k-points) on 16 vCPUs (AMD EPYC).", "r²SCAN+rVV10 single point with Berry-phase polarisation, 31 runs (10 atoms, 6×6×6 k-mesh, spin-polarised): 22 to 48 s each on 16 vCPUs (AMD EPYC), summing to 20 min.", "HSE06 single point (10 atoms, 36 k-points, spin-polarised): 52 s on 16 vCPUs (AMD EPYC).", "HSE06 DFPT permittivity and Born charges with their ground state (10 atoms, 36 k-points, spin-polarised): 30 min on 32 vCPUs (AMD EPYC).", "PBEsol+U single point, 13 runs (10 atoms, spin-polarised): from 9 s (3×3×3 k-mesh, light settings) to 41 s (180 k-points) on 4 vCPUs (AMD EPYC), summing to 4.2 min.", "PBEsol+U search for the lowest filling of the orbitals, 2 runs (10 atoms, 18 k-points, spin-polarised, light settings): 12 to 14 s each on 4 vCPUs (AMD EPYC).", "PBEsol+U single point with band energies, 3 runs (10 atoms, 180 k-points, spin-polarised): from 21 s (bands at 68 k-points) to 1.8 min (bands at 199 k-points) on 16 vCPUs (AMD EPYC), summing to 2.5 min.", "PBEsol+U DFPT permittivity and Born charges with their ground state (10 atoms, 180 k-points, further k-points of its own for the field's response, spin-polarised): 3.5 min on 16 vCPUs (AMD EPYC).", "Together these used 30 vCPU-hours."]}}